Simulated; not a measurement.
{"formula": "Li2CaThTe4", "space_group": "P2/m", "property": "Bader charges", "method": {"name": "r²SCAN+rVV10, with Bader's analysis of the density", "program": "our DFT code", "known_error": "In our tests on over 100 crystals, our DFT code's and VASP's mean charges of an element differed by 0.01 e in the median, and by about 0.3 e at most, in perchlorates, where our DFT code's match a calculation with all the electrons."}, "notes": ["Sites are numbered by element in the order of the structure's list, and are given only where an element's atoms differ by 0.05 e or more.", "A Bader charge is not an oxidation state: in a salt it's usually smaller, and in an alloy it also counts how the atoms share the space.", "Our own script averages the atoms' charges, and gives any maximum of the density on a bond between two like atoms of a non-metal or metalloid to those atoms.", "The values leave out spin–orbit coupling.", "The remaining notes are on the crystal's structure and ground state.", "The gap in r²SCAN+rVV10 is typically 20 to 30% too narrow, by our tests.", "With spin–orbit coupling a gap in r²SCAN+rVV10 is usually too narrow, so it needn't be nearer the real one than the gap without."], "values": {"mean_charges_e": {"Li": 0.91, "Ca": 1.46, "Th": 2.06, "Te": -1.33}, "charges_of_unlike_sites_e": {"Te1": -1.37, "Te2": -1.3}, "mean_basin_volumes_Å3": {"Li": 4.4, "Ca": 14.5, "Th": 23.7, "Te": 48.0}}, "structure": {"cell": {"a": 7.447, "b": 4.463, "c": 7.626, "beta": 109.39}, "sites": [["Li", "1a", 0, 0, 0], ["Li", "1f", 0, 0.5, 0.5], ["Ca", "1e", 0.5, 0.5, 0], ["Th", "1g", 0.5, 0, 0.5], ["Te", "2m", 0.2422, 0, 0.7451], ["Te", "2n", 0.2389, 0.5, 0.2511]], "relaxed_in": "r²SCAN+rVV10", "starting_structure": "a calculated one from the Alexandria database"}, "ground_state": {"method": "r²SCAN+rVV10", "program": "our DFT code", "energy_above_hull_meV_per_atom": 20, "magnetic_order": "none"}, "run_times": {"this_property": ["Our DFT code, r²SCAN+rVV10 single point with Bader charges (8 atoms, 168 k-points): 34 s on 4 vCPUs (Intel Xeon)."]}}